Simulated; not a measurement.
{"formula": "La4Ni3Zn", "space_group": "Pmm2", "property": "electric field gradients and quadrupole couplings", "method": {"name": "r²SCAN", "program": "our DFT code", "known_error": "In our tests on 74 crystals, 83 quadrupole couplings of various elements lay typically 10% from the measured ones, and within 25% four times in five, though small ones can be far off."}, "notes": ["The gradients are for atoms at rest. Vzz is the tensor's principal value of largest size. A coupling is the size of eQVzz/h, for the isotope's tabulated quadrupole moment Q (Stone, IAEA, INDC(NDS)-0833, 2021). A site's number counts its element's sites in the structure's order."], "caution": "Some of these results are doubtful; see the notes after them.", "values": {"sites": {"La1": {"Vzz_1e21_V_per_m2": -6.38, "asymmetry": 0.35, "Vzz_axis": "along b", "isotope": "139La", "quadrupole_coupling_size_MHz": 31.8, "highest_NQR_line_MHz": 6.73}, "La2": {"Vzz_1e21_V_per_m2": -4.94, "asymmetry": 0.25, "Vzz_axis": "along b", "isotope": "139La", "quadrupole_coupling_size_MHz": 24.6, "highest_NQR_line_MHz": 5.24}, "La3": {"Vzz_1e21_V_per_m2": 5.59, "asymmetry": 0.16, "Vzz_axis": "along c", "isotope": "139La", "quadrupole_coupling_size_MHz": 27.8, "highest_NQR_line_MHz": 5.95}, "La4": {"Vzz_1e21_V_per_m2": 4.55, "asymmetry": 0.78, "Vzz_axis": "along c", "isotope": "139La", "quadrupole_coupling_size_MHz": 22.7, "highest_NQR_line_MHz": 4.54}, "Ni1": {"Vzz_1e21_V_per_m2": -3.82, "asymmetry": 0.85, "isotope": "61Ni", "quadrupole_coupling_size_MHz": 15.0, "highest_NQR_line_MHz": 8.34}, "Ni2": {"Vzz_1e21_V_per_m2": -4.05, "asymmetry": 0.12, "isotope": "61Ni", "quadrupole_coupling_size_MHz": 15.9, "highest_NQR_line_MHz": 7.94}, "Ni3": {"Vzz_1e21_V_per_m2": 3.71, "asymmetry": 0.98, "isotope": "61Ni", "quadrupole_coupling_size_MHz": 14.5, "highest_NQR_line_MHz": 8.33}, "Zn": {"Vzz_1e21_V_per_m2": 5.36, "asymmetry": 0.68, "isotope": "67Zn", "quadrupole_coupling_size_MHz": 15.8, "highest_NQR_line_MHz": 4.41}}}, "structure": {"cell": {"a": 3.917, "b": 4.528, "c": 10.812}, "sites": [["La", "1a", 0, 0, 0], ["La", "1b", 0, 0.5, 0.291], ["La", "1c", 0.5, 0, 0.5055], ["La", "1d", 0.5, 0.5, 0.7614], ["Ni", "1a", 0, 0, 0.6974], ["Ni", "1b", 0, 0.5, 0.5656], ["Ni", "1c", 0.5, 0, 0.1999], ["Zn", "1d", 0.5, 0.5, 0.0764]], "relaxed_in": "r²SCAN", "starting_structure": "a calculated one from the Alexandria database"}, "ground_state": {"method": "r²SCAN", "program": "our DFT code", "energy_above_hull_meV_per_atom": 21, "magnetic_order": "none"}, "notes_on_the_results": {"notes": ["The gradient at Ni1, Ni2 and Ni3 is less sure than the known error says. In our repeats of gradients over 0.3 × 10²¹ V/m² that passed our other checks, our DFT code's and VASP's sizes differed by over a quarter at 17 of 48 sites of Ni and 12 of 44 of Ir, against 4% of all others.", "At Ni1, Ni2, Ni3 and Zn, a coarser mesh of k-points may change the gradient by up to a quarter, or by 0.04 × 10²¹ V/m² where it is small.", "Where the asymmetry is near 1, Vzz's sign and axis say little."]}, "run_times": {"this_property": ["Our DFT code, r²SCAN single point with electric field gradients, 2 runs (8 atoms): 34 s (960 k-points) and 59 s (1,980 k-points) on 16 vCPUs (AMD EPYC)."]}}